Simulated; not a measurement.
{"material": "Hf0.5Zr0.5O2 with Ga on 3.12% of the cation sites and F on 1.56% of the anion sites, stress-free", "series": ["Hf0.5Zr0.5O2 with 1 X on cation sites and 1 F on anion sites, in a cell of 32 formula units, stress-free: the element X changes", "Fluorite oxides with 1 Ga on cation sites and 1 F on anion sites, in a cell of 32 formula units, stress-free: the host changes", "Hf0.5Zr0.5O2 with n Ga on cation sites and n F on anion sites, in a cell of 32 formula units, stress-free: the number n changes"], "method": "Plane-wave PAW DFT in our DFT code, with static nuclei, in a neutral periodic cell of 32 formula units, Zr16Hf15GaO63F. Structures were searched with the learned potential PET-MAD, which also proposed the steps, and relaxed on r²SCAN+rVV10's forces at the k-point (¼, ¼, ¼). Values in r²SCAN, PBEsol and LDA are each relaxed again in that functional, on its own lattice, and HSE06's are single points on the r²SCAN+rVV10 structures. Energies, gaps and charges are taken on four k-points that include Γ, after a search for lower electronic states, which also tries spin in the main method, and in the others if the gap is narrow. A gap is between the last filled and the first empty level there, a defect's included. The smooth cutoff is centred at 570 eV, or 510 eV in HSE06. The cell's edges are free and its angles held, but for the monoclinic phase's own. The polar phase's long axis is a, its polar and spacer layers alternate along b, and its polar axis is c. Space groups are those of the pure oxides. Each phase was tested for a plateau by relaxing its atoms further, towards 0.001 eV/Å, and then its cell if they moved, and any fall of over 0.5 meV per formula unit was kept. The cations are in one fixed quasi-random arrangement. Coordinations are Hoppe's effective ones, with their weighted bond lengths. PET-MAD tried each compensating vacancy or guest anion on each site in turn, separately in each stress-free phase. The search for the tetragonal phase leans against forms in which Hf and Zr lose their eighth bond, and of two searches for a sevenfold phase, one that keeps it whole is preferred to one that half collapses. Two cells' levels are lined up by the mean electrostatic potential at their O atoms. There is no vibrational, surface or interface energy.", "known_errors": ["The checks against measurements give mean differences, for r²SCAN+rVV10 unless another method is named. Our marks were set beforehand. A value's is in brackets, and changes between compositions or stresses have to be within 50% of their size, with 80% going the right way.", "The polar phase's lattice constants, against measured ones of HfO2 with Ce, Y or Zr and of ZrO2: 0.6% off on 16 values (mark 1%). This met our marks.", "The HSE06 gap, against a film of Hf0.5Zr0.5O2: 6% too high on 1 value (mark 10%). This met our marks.", "The tetragonal phase's energy over the monoclinic's at 0 K, against the heats of that change in hot HfO2 and ZrO2: 28% too high on 2 values (mark 30%); the change is 98% off. This missed our marks.", "Whether the dopants with which one lab found a high remanent polarisation (Y, La, Sr, Ba, Nd, Sm and Er) favour polar over monoclinic HfO2, at 6.25%, more than those with a low one (Al, Ga, In, Mg, Co and Ni): 42 of 42 pairs go the right way. This met our marks. The order within either group wasn't tested.", "Which way HfO2's phases move with more Y, Sr, Ba, Mg or Ce, against experiment: 5 of 6 go the right way. This met our marks. The wrong one is Mg's.", "Other dopants weren't checked, nor the effects of vacancies or strain.", "VASP's r²SCAN+rVV10 differs by 6% on 23 energies (of 36 meV per formula unit on average).", "In undoped crystals, on 33 energies (of 47 meV per formula unit on average), the differences from the RPA are 6% for r²SCAN+rVV10, 33% for r²SCAN, 13% for PBEsol, 35% for LDA and 50% for HSE06.", "A doped cell's stress-free phases are searched twice, the second time harder. So a lower form may remain.", "Another quasi-random arrangement of the dopants changed 84 energies between phases by 24% on average, and 28 meV per formula unit at most."], "doubts": ["Some of these results are doubtful; see the notes after them."], "energy_over_the_polar_phase_meV_per_formula_unit": {"monoclinic (P2₁/c)": {"r²SCAN+rVV10": -38.2, "r²SCAN": -55.2, "PBEsol": -55.0, "LDA": -42.3, "HSE06": -65.6, "methods_agree_on_the_sign": "yes"}, "antipolar orthorhombic (Pbca)": {"r²SCAN+rVV10": -12.3, "r²SCAN": -7.6, "PBEsol": -9.9, "LDA": -12.3, "HSE06": -4.3, "methods_agree_on_the_sign": "yes"}, "tetragonal (P4₂/nmc)": {"r²SCAN+rVV10": 38.9, "r²SCAN": 38.7, "PBEsol": 37.7, "LDA": 27.0, "HSE06": 40.3, "methods_agree_on_the_sign": "yes"}, "non-polar orthorhombic (Pbcn)": {"r²SCAN+rVV10": 78.4, "r²SCAN": 38.8, "PBEsol": 77.1, "HSE06": 13.5, "methods_agree_on_the_sign": "yes among these, but there is no value in LDA"}}, "lowest_of_these": {"r²SCAN+rVV10": "monoclinic", "r²SCAN": "monoclinic", "PBEsol": "monoclinic", "LDA": "monoclinic", "HSE06": "monoclinic"}, "changes": {"from": "Hf0.5Zr0.5O2, stress-free", "the monoclinic (P2₁/c) phase's energy over the polar phase's, in meV per formula unit": {"r²SCAN+rVV10": 0.7, "r²SCAN": 0.5, "PBEsol": 1.4, "LDA": 1.9, "HSE06": 0.0, "methods_agree_on_the_sign": "too close to tell"}, "the antipolar orthorhombic (Pbca) phase's energy over the polar phase's, in meV per formula unit": {"r²SCAN+rVV10": 4.5, "r²SCAN": 5.4, "PBEsol": 4.1, "LDA": 3.6, "HSE06": 6.2, "methods_agree_on_the_sign": "yes"}, "the tetragonal (P4₂/nmc) phase's energy over the polar phase's, in meV per formula unit": {"r²SCAN+rVV10": -15.0, "r²SCAN": -17.7, "PBEsol": -12.8, "LDA": -12.2, "HSE06": -13.9, "methods_agree_on_the_sign": "yes"}, "the non-polar orthorhombic (Pbcn) phase's energy over the polar phase's, in meV per formula unit": {"r²SCAN+rVV10": -9.9, "r²SCAN": -7.7, "PBEsol": -8.4, "HSE06": -6.0, "methods_agree_on_the_sign": "yes among these, but there is no value in LDA"}, "the polar phase's gap, in eV": {"r²SCAN+rVV10": -0.05, "r²SCAN": -0.04, "PBEsol": -0.05, "LDA": -0.06, "HSE06": -0.05, "methods_agree_on_the_sign": "yes"}, "the polar phase's last filled and first empty levels, in eV": {"HSE06": [0.0, -0.06]}}, "phases": {"polar orthorhombic (Pca2₁)": {"search": "PET-MAD relaxed 91 starts, of which 91 kept this phase, and r²SCAN+rVV10 refined 16.", "r²SCAN+rVV10": {"a_b_c_A": [5.254, 5.035, 5.061], "volume_per_cation_site_A3": 33.47, "by_element": {"Ga": {"coordination": 5.0, "bond_A": 1.992, "bader_charge_e": 2.01}, "Hf": {"coordination": 6.7, "bond_A": 2.132, "bader_charge_e": 2.73}, "Zr": {"coordination": 6.7, "bond_A": 2.142, "bader_charge_e": 2.69}, "O": {"coordination": 3.4, "bond_A": 2.131, "bader_charge_e": -1.35}, "F": {"coordination": 2.8, "bond_A": 2.187, "bader_charge_e": -0.81}}, "mean_anion_shifts_from_fluorite_A": {"tetragonal_along_a": 0.361, "polar_along_c": 0.274, "antipolar_along_c": 0.275}, "rms_shift_from_the_pure_phase_A": 0.06}, "r²SCAN": {"a_b_c_A": [5.272, 5.046, 5.076]}, "PBEsol": {"a_b_c_A": [5.246, 5.03, 5.054]}, "LDA": {"a_b_c_A": [5.199, 4.992, 5.012]}, "gap_eV": {"r²SCAN+rVV10": 4.53, "r²SCAN": 4.54, "PBEsol": 3.98, "LDA": 3.99, "HSE06": 5.67}, "lowest_sites_found": [{"what": "F", "bonded_sites": ["Ga", "Zr", "Zr"], "nearest_dopant_A": 2.1}]}, "monoclinic (P2₁/c)": {"search": "PET-MAD relaxed 91 starts, of which 91 kept this phase, and r²SCAN+rVV10 refined 14.", "r²SCAN+rVV10": {"a_b_c_A": [5.289, 5.11, 5.193], "angles_deg": [90.0, 90.0, 99.1], "volume_per_cation_site_A3": 34.64, "by_element": {"Ga": {"coordination": 5.4, "bond_A": 1.995, "bader_charge_e": 2.03}, "Hf": {"coordination": 6.7, "bond_A": 2.126, "bader_charge_e": 2.72}, "Zr": {"coordination": 6.7, "bond_A": 2.138, "bader_charge_e": 2.69}, "O": {"coordination": 3.4, "bond_A": 2.128, "bader_charge_e": -1.35}, "F": {"coordination": 2.9, "bond_A": 2.231, "bader_charge_e": -0.8}}}, "r²SCAN": {"a_b_c_A": [5.323, 5.133, 5.189], "angles_deg": [90.0, 90.0, 99.3]}, "PBEsol": {"a_b_c_A": [5.296, 5.114, 5.179], "angles_deg": [90.0, 90.0, 99.5]}, "LDA": {"a_b_c_A": [5.236, 5.066, 5.15], "angles_deg": [90.0, 90.0, 99.4]}, "gap_eV": {"r²SCAN+rVV10": 4.24, "r²SCAN": 4.26, "PBEsol": 3.67, "LDA": 3.67, "HSE06": 5.34}, "last_filled_and_first_empty_levels'_shifts_from_the_polar_phase_eV": {"HSE06": [0.05, -0.28]}, "lowest_sites_found": [{"what": "F", "bonded_sites": ["Ga", "Hf", "Zr"], "nearest_dopant_A": 2.0}]}, "antipolar orthorhombic (Pbca)": {"search": "PET-MAD relaxed 91 starts, of which 91 kept this phase, and r²SCAN+rVV10 refined 18.", "r²SCAN+rVV10": {"a_b_c_A": [5.236, 5.007, 5.061], "volume_per_cation_site_A3": 33.17, "by_element": {"Ga": {"coordination": 5.7, "bond_A": 2.044, "bader_charge_e": 2.02}, "Hf": {"coordination": 6.9, "bond_A": 2.135, "bader_charge_e": 2.73}, "Zr": {"coordination": 6.8, "bond_A": 2.146, "bader_charge_e": 2.69}, "O": {"coordination": 3.5, "bond_A": 2.136, "bader_charge_e": -1.35}, "F": {"coordination": 2.6, "bond_A": 2.197, "bader_charge_e": -0.81}}}, "r²SCAN": {"a_b_c_A": [5.245, 5.022, 5.075]}, "PBEsol": {"a_b_c_A": [5.229, 5.003, 5.055]}, "LDA": {"a_b_c_A": [5.19, 4.964, 5.012]}, "gap_eV": {"r²SCAN+rVV10": 4.45, "r²SCAN": 4.43, "PBEsol": 3.87, "LDA": 3.91, "HSE06": 5.58}, "last_filled_and_first_empty_levels'_shifts_from_the_polar_phase_eV": {"HSE06": [-0.11, -0.19]}, "lowest_sites_found": [{"what": "F", "bonded_sites": ["Ga", "Zr", "Zr"], "nearest_dopant_A": 2.1}]}, "tetragonal (P4₂/nmc)": {"search": "PET-MAD relaxed 91 starts, of which 91 kept this phase, and r²SCAN+rVV10 refined 18.", "r²SCAN+rVV10": {"a_b_c_A": [5.198, 5.064, 5.063], "volume_per_cation_site_A3": 33.32, "by_element": {"Ga": {"coordination": 4.0, "bond_A": 1.885, "bader_charge_e": 2.0}, "Hf": {"coordination": 6.4, "bond_A": 2.13, "bader_charge_e": 2.74}, "Zr": {"coordination": 6.6, "bond_A": 2.148, "bader_charge_e": 2.7}, "O": {"coordination": 3.2, "bond_A": 2.129, "bader_charge_e": -1.36}, "F": {"coordination": 2.9, "bond_A": 2.229, "bader_charge_e": -0.81}}, "rms_shift_from_the_pure_phase_A": 0.12, "share_of_Hf_and_Zr_with_eight_bonds_of_those_that_vacancies_allow": 0.94}, "r²SCAN": {"a_b_c_A": [5.239, 5.079, 5.096]}, "PBEsol": {"a_b_c_A": [5.183, 5.057, 5.057]}, "LDA": {"a_b_c_A": [5.111, 5.018, 5.016]}, "gap_eV": {"r²SCAN+rVV10": 4.83, "r²SCAN": 4.72, "PBEsol": 4.26, "LDA": 4.22, "HSE06": 5.98}, "last_filled_and_first_empty_levels'_shifts_from_the_polar_phase_eV": {"HSE06": [-0.15, 0.17]}, "lowest_sites_found": [{"what": "F", "bonded_sites": ["Hf", "Hf", "Zr", "Zr"], "nearest_dopant_A": 5.5}]}, "non-polar orthorhombic (Pbcn)": {"search": "PET-MAD relaxed 91 starts, of which 91 kept this phase, and r²SCAN+rVV10 refined 15.", "r²SCAN+rVV10": {"a_b_c_A": [5.679, 4.947, 5.193], "volume_per_cation_site_A3": 36.48, "by_element": {"Ga": {"coordination": 5.7, "bond_A": 1.991, "bader_charge_e": 2.05}, "Hf": {"coordination": 5.8, "bond_A": 2.08, "bader_charge_e": 2.74}, "Zr": {"coordination": 5.8, "bond_A": 2.094, "bader_charge_e": 2.7}, "O": {"coordination": 2.9, "bond_A": 2.082, "bader_charge_e": -1.36}, "F": {"coordination": 2.9, "bond_A": 2.231, "bader_charge_e": -0.81}}}, "r²SCAN": {"a_b_c_A": [5.724, 4.94, 5.218]}, "PBEsol": {"a_b_c_A": [5.687, 4.94, 5.19]}, "gap_eV": {"r²SCAN+rVV10": 4.96, "r²SCAN": 4.89, "PBEsol": 4.35, "HSE06": 6.1}, "last_filled_and_first_empty_levels'_shifts_from_the_polar_phase_eV": {"HSE06": [-0.37, 0.06]}, "lowest_sites_found": [{"what": "F", "bonded_sites": ["Ga", "Hf", "Zr"], "nearest_dopant_A": 2.0}]}}, "r²SCAN+rVV10_structure_of_the_polar_phase": {"cell_A": [[10.509, 0.0, 0.0], [0.0, 10.069, 0.0], [0.0, 0.0, 10.122]], "fractional_positions": {"Ga": "0.0082 0.0064 0.0132", "Hf": "0.0154 0.0107 0.4982; 0.9812 0.2372 0.7545; 0.0141 0.5087 0.5024; 0.9866 0.7431 0.2498; 0.2668 0.2423 0.4983; 0.2654 0.7416 0.5001; 0.4847 0.2417 0.2490; 0.4828 0.2436 0.7505; 0.5196 0.5067 0.9982; 0.5166 0.5092 0.5000; 0.4859 0.7409 0.2505; 0.7320 0.0113 0.7489; 0.7632 0.2407 0.9984; 0.7675 0.2425 0.4988; 0.7690 0.7466 0.0011", "Zr": "0.9852 0.2398 0.2461; 0.0149 0.5087 0.9996; 0.9845 0.7477 0.7524; 0.2343 0.0074 0.2487; 0.2326 0.0132 0.7434; 0.2616 0.2392 0.0015; 0.2347 0.5059 0.2539; 0.2321 0.5070 0.7473; 0.2717 0.7283 0.0036; 0.5136 0.0070 0.9994; 0.5160 0.0101 0.4978; 0.4852 0.7416 0.7488; 0.7356 0.0092 0.2472; 0.7361 0.5083 0.2498; 0.7361 0.5097 0.7490; 0.7669 0.7435 0.4994", "O": "0.1346 0.1446 0.1286; 0.1172 0.1454 0.3773; 0.1326 0.1498 0.6266; 0.1021 0.1225 0.8817; 0.0669 0.4097 0.1800; 0.1824 0.4113 0.4343; 0.0632 0.4101 0.6825; 0.1812 0.4058 0.9273; 0.1364 0.6418 0.1283; 0.1156 0.6454 0.3772; 0.1336 0.6453 0.6254; 0.1190 0.6463 0.8774; 0.0692 0.9080 0.1710; 0.1830 0.9101 0.4292; 0.0672 0.9117 0.6757; 0.3844 0.1054 0.1253; 0.3671 0.1079 0.3742; 0.3821 0.1074 0.6241; 0.3588 0.1056 0.8745; 0.3165 0.3386 0.1815; 0.4323 0.3424 0.4284; 0.3160 0.3396 0.6785; 0.4333 0.3391 0.9308; 0.3870 0.6032 0.1253; 0.3670 0.6074 0.3755; 0.3835 0.6068 0.6238; 0.3691 0.5998 0.8755; 0.3191 0.8386 0.1779; 0.4331 0.8406 0.4288; 0.3141 0.8409 0.6797; 0.4305 0.8385 0.9294; 0.6332 0.1451 0.1243; 0.6175 0.1475 0.3741; 0.6333 0.1476 0.6249; 0.6082 0.1433 0.8749; 0.5671 0.4098 0.1789; 0.6827 0.4110 0.4315; 0.5648 0.4114 0.6806; 0.6836 0.4101 0.9285; 0.6359 0.6453 0.1241; 0.6160 0.6448 0.3748; 0.6341 0.6443 0.6240; 0.6172 0.6459 0.8756; 0.5672 0.9092 0.1806; 0.6840 0.9123 0.4301; 0.5643 0.9115 0.6797; 0.6829 0.9108 0.9295; 0.8855 0.1029 0.1155; 0.8674 0.1067 0.3719; 0.8838 0.1056 0.6217; 0.8505 0.1192 0.8655; 0.8165 0.3382 0.1786; 0.9325 0.3419 0.4284; 0.8171 0.3414 0.6768; 0.9320 0.3422 0.9297; 0.8865 0.6080 0.1262; 0.8676 0.6069 0.3761; 0.8848 0.6087 0.6264; 0.8668 0.6127 0.8770; 0.8173 0.8388 0.1819; 0.9344 0.8435 0.4269; 0.8161 0.8428 0.6802; 0.9376 0.8527 0.9322", "F": "0.1897 0.9006 0.9254"}}, "notes_on_the_results": {"doubts": ["Of the Hf and Zr that could have eight bonds in the tetragonal cell, fewer keep them in r²SCAN (52%) than in r²SCAN+rVV10 (94%). So that cell has distorted there, and part of the difference between the functionals is one of structure.", "In LDA, the Pbcn phase relaxed to a structure nearer to the polar phase. It ended 0.06 Å rms from the pure polar phase, with 0 atoms over 0.7 Å from its sites, and 2% of the way to another variant of it."]}, "run_times": ["one phase's search with PET-MAD, and its r²SCAN+rVV10 relaxations in our DFT code, 10 runs (96 atoms): 481 to 2,988 s each on 8 vCPUs (AMD EPYC, AMD EPYC 9755, Intel Xeon).", "tighter r²SCAN+rVV10 relaxations of the phases in our DFT code, 5 runs (96 atoms): 93 to 164 s each on 8 vCPUs (AMD EPYC, Intel Xeon).", "r²SCAN+rVV10 single points in our DFT code, with a search for lower electronic states and Bader charges (96 atoms): 1,573 s on 8 vCPUs (AMD EPYC).", "the phases, bands and saddle relaxed again in r²SCAN, in our DFT code, with steps from PET-MAD (96 atoms): 9,008 s on 8 vCPUs (Intel Xeon).", "tighter r²SCAN relaxations of the phases in our DFT code (96 atoms): 281 s on 8 vCPUs (AMD EPYC).", "r²SCAN single points in our DFT code, with a search for lower electronic states (96 atoms): 1,394 s on 8 vCPUs (Intel Xeon).", "the phases, bands and saddle relaxed again in PBEsol, in our DFT code, with steps from PET-MAD (96 atoms): 1,972 s on 8 vCPUs (Intel Xeon).", "tighter PBEsol relaxations of the phases in our DFT code (96 atoms): 411 s on 8 vCPUs (Intel Xeon).", "PBEsol single points in our DFT code, with a search for lower electronic states (96 atoms): 563 s on 8 vCPUs (Intel Xeon).", "the phases, bands and saddle relaxed again in LDA, in our DFT code, with steps from PET-MAD (96 atoms): 1,661 s on 8 vCPUs (Intel Xeon).", "tighter LDA relaxations of the phases in our DFT code (96 atoms): 207 s on 8 vCPUs (Intel Xeon).", "LDA single points in our DFT code, with a search for lower electronic states (96 atoms): 445 s on 8 vCPUs (Intel Xeon).", "HSE06 single points in our DFT code, with a search for lower electronic states, 2 runs (96 atoms): 76 to 95 s each on one H100.", "r²SCAN+rVV10 single points in our DFT code, with a search for lower electronic states (96 atoms): 187 s on 8 vCPUs (AMD EPYC)."]}